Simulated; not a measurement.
{"formula": "SrAlCr2O8", "space_group": "Cm", "property": "band gap", "method": {"name": "HSE06, without phonons or spin–orbit coupling", "program": "dft", "known_error": "In our tests on 44 magnetic insulators of 3d metals, HSE06 missed the measured gap, mostly an edge of absorption, by 0.7 eV on average, and was usually too wide."}, "notes": ["HSE06 can hold up moments and open a false gap in a compound that is really a metal, as many with one d electron or a mixed valence are.", "Coordinates of k are in the reciprocal axes of the conventional cell.", "The remaining notes are on the crystal's structure and ground state.", "r²SCAN+U can choose the wrong magnetic order, or give one to a crystal that really has none."], "caution": "The crystal's structure or ground state is in some doubt; see the notes after the results.", "structure": {"cell": {"a": 9.202, "b": 5.311, "c": 6.693, "beta": 90.02}, "sites": [["Sr", "2a", 0, 0, 0], ["Al", "2a", 0.0142, 0, 0.5014], ["Cr", "2a", 0.3467, 0, 0.2511], ["Cr", "2a", 0.6795, 0, 0.7507], ["O", "2a", 0.1725, 0, 0.3227], ["O", "2a", 0.3566, 0, 0.0085], ["O", "2a", 0.691, 0, 0.9936], ["O", "2a", 0.8511, 0, 0.6684], ["O", "4b", 0.0909, 0.2403, 0.6772], ["O", "4b", 0.4316, 0.2599, 0.3296]], "relaxed_in": "r²SCAN+U (U = 1 eV on Cr)", "starting_structure": "a calculated one from the Alexandria database"}, "values": {"band_gap_eV": 0.36, "gap_type": "direct", "valence_top_at": "zone-boundary point k = (1, 0, −0.5)", "conduction_bottom_at": "zone-boundary point k = (1, 0, −0.5)", "least_direct_gap_eV": 0.36, "sizes_of_the_largest_moments_within_atomic_spheres_μB": {"Cr": 0.71}}, "ground_state": {"method": "r²SCAN+U", "program": "dft", "energy_above_hull_meV_per_atom": 98, "band_gap_eV": 0.0, "magnetic_order": "ferromagnetic"}, "notes_on_the_results": {"notes": ["Both edges belong to the majority spin.", "The conduction bands are as low at the zone-boundary point k = (0.5, 0.5, −0.5), to within 0.01 eV.", "The remaining notes are on the crystal's structure and ground state.", "The crystal's relaxation began in space group P-3m1 with 12 atoms in the primitive cell, and didn't keep that symmetry.", "The ground state's Fermi level lies about 0.2 eV above a gap of about 1.9 eV, with 1 electron between them for every 12 atoms.", "The crystal comes out as a metal with its U, which suits insulators: a U favours moments, and an order of charges or orbitals that would open a gap can be missed."]}, "run_times": {"this_property": ["HSE06 single point with band energies, 3 runs (12 atoms, 90 k-points, spin-polarised): from 50 s (bands at 5 k-points) to 78 s (bands at 10 k-points) on 16 vCPUs, summing to 3.1 min.", "PBEsol+U single point, 2 runs (12 atoms, 18 k-points, spin-polarised): 6 to 8 s each on 4 vCPUs (AMD EPYC).", "PBEsol+U search for the lowest filling of the orbitals (12 atoms, 18 k-points, spin-polarised, light settings): 73 s on 4 vCPUs (AMD EPYC).", "Together these used 55 vCPU-minutes."]}}